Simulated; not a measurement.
{"formula": "Li2MnCl4", "space_group": "Imma", "property": "effective masses", "method": {"name": "r²SCAN+U without spin–orbit coupling or phonons, as the bare bands' conductivity masses, averaged over each edge's carriers at 300 K", "program": "The DFT code and BoltzTraP2 26.3.1"}, "notes": ["A carrier's mass is the harmonic mean over directions.", "The distance to the next band is the least at one k-point, among the states within 0.1 eV of the edge.", "The moments are held in their order, which a real crystal may have lost at 300 K. Another order, even of nearly the same energy, can halve or double a heavy mass.", "Values are capped at 50 mₑ. A heavier mass is only rough, and the interpolation's noise can make it far too light.", "These masses can depend strongly on the U, and with the same U two codes differed by a quarter in one of our tests. Real carriers in such a crystal may hop as small polarons, which are left out.", "The remaining notes are on the crystal's structure and ground state.", "In our tests on five chlorides and bromides, the gap in r²SCAN with a U was up to 1.5 eV too narrow.", "r²SCAN+U can choose the wrong magnetic order, or give one to a crystal that really has none."], "caution": "Some of these results are doubtful; see the notes after them.", "structure": {"cell": {"a": 7.358, "b": 7.492, "c": 10.462}, "sites": [["Li", "4c", 0.25, 0.25, 0.25], ["Li", "4e", 0, 0.25, 0.6398], ["Mn", "4a", 0, 0, 0], ["Cl", "8h", 0, 0.0152, 0.2391], ["Cl", "8i", 0.2399, 0.25, 0.002]], "relaxed_in": "r²SCAN+U (U = 1.7 eV on Mn)", "starting_structure": "a calculated one from the Materials Project"}, "values": {"electron_mass_mₑ": 2.5, "electron_masses_by_direction_mₑ": {"along b": 0.94, "along a": 6.4, "along c": "over 50"}, "electron_density_of_states_mass_mₑ": 4.1, "effective_density_of_conduction_states_at_300_K_per_cm3": 2.1e+20, "distance_to_the_next_conduction_band_of_its_spin_eV": 0.33, "hole_mass_mₑ": 14, "hole_masses_by_direction_mₑ": {"along a": 8.0, "along b": 18, "along c": 29}, "hole_density_of_states_mass_mₑ": 14, "effective_density_of_valence_states_at_300_K_per_cm3": 1.3e+21, "distance_to_the_next_valence_band_of_its_spin_eV": 0.0}, "ground_state": {"method": "r²SCAN+U", "program": "dft", "energy_above_hull_meV_per_atom": 0, "magnetic_order": "antiferromagnetic"}, "notes_on_the_results": {"notes": ["Electrons: 0.94 mₑ along b, 6.44 along a and over 94000 along c, with a harmonic mean of 2.46. Their density-of-states mass, with all bands and valleys, is 4.15 mₑ. At the edge's own wavevector, the next band of its spin lies 0.43 eV higher. Among the states within 0.1 eV of the edge, that vertical distance falls to about 0.33 eV.", "The magnetic cell is twice as large as the crystal's primitive cell. That folds the bands, so the next band can be the same one, brought from another wavevector."], "on_the_method": {"known_error": "We have no test on magnets or on bands as narrow as its holes', whose masses depend strongly on the functional and the U, and whose real carriers often hop as small polarons."}}, "run_times": {"this_property": ["r²SCAN+U single point with band energies, 6 runs (28 atoms, 64 k-points, spin-polarised): from 13 s (bands at 2 k-points) to 2.3 min (bands at 320 k-points) on 16 vCPUs, summing to 5.9 min.", "BoltzTraP2, band interpolation and Boltzmann transport (28 atoms, 14 bands, 395 irreducible k-points): 4 s on 4 vCPUs (Intel Xeon).", "Together these used 95 vCPU-minutes."]}}